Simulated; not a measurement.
{"subject": "A step of wet etching: the Si–C bond of Si(OH)F₂–CH₃, attacked in water by NH₂O⁻, with 3 further water molecules", "context": "The cluster is a free molecule that stands for one site of a low-k organosilicate, with no lattice to hold it. The etchant is met in alkalis with hydroxylamine. Clusters and etchants are crossed systematically, so this needn't be a workable etch, and one step's rate isn't a film's etch rate.", "cluster_smiles": "O[Si:1](F)(F)[CH3:2]", "etchant_smiles": "[O-:3]N", "numbered_atoms": "1 is the centre, 2 leaves it, and 3 or an atom like it attacks. Protons on N, O, S and halogens are free to move, so the names are of the starting forms.", "total_charge": -1, "method": {"search": "A learned potential (OrbMol-v2), with a correction for the solvent that we fitted to DFT, searched at random for the complexes, intermediates and saddles, with protons passing directly or by way of the other molecules. It kept only paths on which the named etchant breaks the named bond, though a water may bind the centre too, and which leave the cluster's other bonds whole. So an attack by another of the molecules, on another bond or on a capping group may be faster. Most of that search ran on a quicker network that we taught to copy the potential, which then refined the lowest. All structures are closed shells, so no path by way of radicals, or of the solid's own electrons and holes, was searched.", "structures_and_vibrations": "B3LYP-D4 in PySCF, in a C-PCM continuum of water with SMD's radii (but at least 2 Å for metals), then converged the lowest candidates, followed each saddle downhill to both its ends by relaxations in short steps, and gave the vibrations, by differences of its forces. Its basis is def2-SVP on H to F, and def2-TZVP on heavier atoms without the main groups' f functions, with diffuse functions on N, chalcogens and halogens. Every structure, vibration and energy here is from DFT or beyond. ", "energies": "Final energies are single points by PySCF, in the def2-TZVPD basis with density fitting, in SMD's continuum of water at 25 °C, with SMD18's radii for Br and I and at least 2 Å for each metal. Elements past Kr have def2's scalar-relativistic core potentials, and there is no other relativity, no spin–orbit coupling and no counterpoise correction. The second continuum is C-PCM, with 1.2 times the van der Waals radii (1.32 Å for H, and at least 2.4 Å for metals) and no surface tensions. The values in a vacuum are on the same structures. There most ions with two or more negative charges don't bind their last electrons, which only the basis holds in. CCSD(T) is a composite estimate of its basis limit in a vacuum, with ωB97M-V's solvation energy added: Hartree–Fock in quadruple zeta, MP2's correlation extrapolated from triple and quadruple zeta (both by PySCF), and Psi4's DLPNO-CCSD(T) less its local MP2 in triple zeta, with its normal cut-offs, but for a tight one on pairs and looser ones on triples. The bases are jun-cc-pV(n+d)Z for H, B to F and Al to Cl, cc-pwCVnZ for the d block, and aug-cc-pwCVnZ less its highest diffuse shell for the heavier p block, with core potentials from Cu on. The d block's outer cores and the heavier p block's d shells are correlated, and other cores are frozen. On 14 small reactions of ours, the local approximation was 0.014 eV (0.6% of their mean size) from canonical CCSD(T) on average, and at most 0.04 eV (3%), and bound every complex a little too weakly.", "charges_and_bond_orders": "Charges, Wiberg's bond orders (both in intrinsic atomic orbitals) and frontier levels are ωB97M-V's in SMD. Atoms are numbered by their lines in that point's own structure, and angles are in degrees.", "free_energies": "A free energy adds to each method's energy the zero-point and thermal terms of a rigid rotor and harmonic oscillator, with Grimme's free-rotor entropy for soft modes, at 1 mol/L. Each state is the lowest arrangement that was found for it, with no symmetry number or entropy of conformers, so values are for one bond. Changes of conformer and of hydrogen bonds, the moves of protons away from an intermediate's centre or within the reactants' and products' complexes, and a metal's uptake of water are all taken to be fast.", "barriers_and_rates": "The barrier is the largest rise in free energy along the path, from the separate reactants, their complex, or any intermediate that is reached before that rise's top. B3LYP-D4, with estimated thermal terms, judges which minima off the path are so reached. But where such a minimum seemed deep enough to raise the barrier, and its way in lay within about 30 kJ/mol of that top, ωB97M-V at 25 °C settles it for all methods. Every method's barrier is along the path that is lowest by ωB97M-V, which needn't be its own lowest. Rates are Eyring's, with no tunnelling or recrossing. The continuum is that of pure water at 25 °C at every temperature, which is a rough stand-in for a hot or concentrated bath, and its own entropy is counted in the energy. Bringing molecules together costs a gas's entropy here, so a barrier from the separate reactants probably grows too fast with temperature, by roughly 15 kJ/mol in 100 K, and these rates give no reliable activation energy."}, "known_errors": "These calculations missed their check against measurements, in every method. On 31 measured rates of molecules in water, ωB97M-V's barriers are 13 kJ/mol (17%) off on average, which is over a hundredfold in rate. It orders 49 of 53 clearly different pairs of molecules' rates rightly, but its differences are about as far off as the measured ones are large. Against 19 etch rates of Si, Ge and their compounds, each taken as one site's barrier, it's 27 kJ/mol (30%) off, and orders only 16 of 21 clear pairs rightly, so it doesn't predict selectivities. Its 22 activation energies are 30 kJ/mol (51%) too low on average. No molecule tested an oxidation, fluoride's attack on Si, or any bond of Si or Ge but Si–O, and nothing tested HfO₂, ZrO₂, a low-k film or any III–V compound but AlN. In our own tests, three new searches in place of the one, with an earlier and less thorough way of following them up, moved 102 barriers by 4 kJ/mol (6%) on average, 13 of them by over 10, and by at most 26. Converging and vibrating the structures again in a triple-zeta basis on every atom moved 21 smaller cases' barriers by 1.2 kJ/mol (1.4%) on average, and by at most 4. The forces leave out the grid's response. Adding it, on a finer grid, moved 34 structures' free energies by 0.3 kJ/mol on average (0.4% of a typical barrier), and by at most 3.", "separate_reactants": {"about": "The zero of every level is the cluster alone at 1 mol/L, and the etchant together with its waters at 1 mol/L, each in the continuum. The etchant's waters are arranged as in a further search, for forms with fewer hydrogen bonds, whose softer vibrations lower the free energy. ", "cluster": {"centre": "Si2", "centre's_charge": 1.98, "centre's_neighbours": [{"atoms": "Si2–C1", "group": "CH₃, which leaves", "length_ang": 1.822, "bond_order": 0.84, "charge": -0.96}, {"atoms": "Si2–O3", "group": "OH", "length_ang": 1.622, "bond_order": 0.8, "charge": -0.91, "hydrogen_bonds_accepted": 0, "angle_from_the_leaving_atom": 112}, {"atoms": "Si2–F4", "group": "F", "length_ang": 1.613, "bond_order": 0.63, "charge": -0.59, "hydrogen_bonds_accepted": 0, "angle_from_the_leaving_atom": 112}, {"atoms": "Si2–F5", "group": "F", "length_ang": 1.613, "bond_order": 0.63, "charge": -0.59, "hydrogen_bonds_accepted": 0, "angle_from_the_leaving_atom": 112}], "highest_filled_eV": -12.235, "lowest_empty_eV": 0.772}, "etchant_with_its_waters": {"molecules": "H₂NO⁻ + 3 H₂O", "highest_filled_eV": -8.154, "imaginary_modes_counted_as_real_per_cm": ["20i"]}}, "mechanism": "associative: the centre takes a new group, and the bond breaks afterwards", "lowest_path_found": [{"point": "the reactants' complex", "molecules": "SiCH₃OF₂⁻ + H₃NO + 3 H₂O", "free_energy_at_25_C_kJ_per_mol": {"ωB97M-V": -19.1, "PBE0-D3(BJ)": -20.4, "r²SCAN-D4": -19.9, "LC-ωPBE-D3(BJ)": -15.2, "CCSD(T)": -19.6, "ωB97M-V in C-PCM": -28.0}, "energy_without_thermal_terms_by_ωB97M-V_kJ_per_mol": -94.1, "centre": "Si2", "centre's_charge": 1.9, "centre's_neighbours": [{"atoms": "Si2–C5", "group": "CH₃, which leaves", "length_ang": 1.842, "bond_order": 0.79, "charge": -0.96}, {"atoms": "Si2–O1", "group": "O", "length_ang": 1.576, "bond_order": 0.99, "charge": -1.05, "hydrogen_bonds_accepted": 3, "angle_from_the_leaving_atom": 118}, {"atoms": "Si2–F3", "group": "F", "length_ang": 1.635, "bond_order": 0.59, "charge": -0.6, "hydrogen_bonds_accepted": 0, "angle_from_the_leaving_atom": 107}, {"atoms": "Si2–F4", "group": "F", "length_ang": 1.635, "bond_order": 0.59, "charge": -0.6, "hydrogen_bonds_accepted": 0, "angle_from_the_leaving_atom": 108}], "imaginary_modes_counted_as_real_per_cm": ["42i"]}, {"point": "saddle 1", "what": "Between the two ends of its descents, Si2–O6 forms, Si2–O8 forms and H20 moves from O8 to O1.", "unstable_mode_per_cm": "159i", "that_mode_mostly_changes": ["Si2–O8", "O8–H20"], "free_energy_at_25_C_kJ_per_mol": {"ωB97M-V": 77.6, "PBE0-D3(BJ)": 84.6, "r²SCAN-D4": 74.4, "LC-ωPBE-D3(BJ)": 83.1, "CCSD(T)": 89.4, "ωB97M-V in C-PCM": 77.1}, "energy_without_thermal_terms_by_ωB97M-V_kJ_per_mol": -2.1, "centre": "Si2", "centre's_charge": 1.83, "centre's_neighbours": [{"atoms": "Si2–C5", "group": "CH₃, which leaves", "length_ang": 1.872, "bond_order": 0.75, "charge": -0.93}, {"atoms": "Si2–O1", "group": "OH", "length_ang": 1.714, "bond_order": 0.64, "charge": -0.95, "hydrogen_bonds_accepted": 0, "angle_from_the_leaving_atom": 104}, {"atoms": "Si2–F3", "group": "F", "length_ang": 1.684, "bond_order": 0.54, "charge": -0.63, "hydrogen_bonds_accepted": 0, "angle_from_the_leaving_atom": 103}, {"atoms": "Si2–F4", "group": "F", "length_ang": 1.704, "bond_order": 0.52, "charge": -0.65, "hydrogen_bonds_accepted": 0, "angle_from_the_leaving_atom": 101}, {"atoms": "Si2–O6", "group": "O(N)", "length_ang": 1.875, "bond_order": 0.45, "charge": -0.61, "hydrogen_bonds_accepted": 1, "angle_from_the_leaving_atom": 96}, {"atoms": "Si2–O8", "group": "OH", "length_ang": 2.632, "bond_order": 0.15, "charge": -1.0, "hydrogen_bonds_accepted": 1, "angle_from_the_leaving_atom": 173}], "other_changing_bonds": [{"atoms": "O8–H20", "length_ang": 1.837, "bond_order": 0.08}]}, {"point": "intermediate 1", "what": "an adduct", "molecules": "SiCH₈NO₃F₂⁻ + 2 H₂O", "free_energy_at_25_C_kJ_per_mol": {"ωB97M-V": 28.6, "PBE0-D3(BJ)": 38.7, "r²SCAN-D4": 32.2, "LC-ωPBE-D3(BJ)": 32.8, "CCSD(T)": 37.3, "ωB97M-V in C-PCM": 26.8}, "energy_without_thermal_terms_by_ωB97M-V_kJ_per_mol": -58.9, "centre": "Si2", "centre's_charge": 1.79, "centre's_neighbours": [{"atoms": "Si2–C5", "group": "CH₃, which leaves", "length_ang": 1.926, "bond_order": 0.7, "charge": -0.91}, {"atoms": "Si2–O1", "group": "OH", "length_ang": 1.787, "bond_order": 0.55, "charge": -0.93, "hydrogen_bonds_accepted": 1, "angle_from_the_leaving_atom": 176}, {"atoms": "Si2–F3", "group": "F", "length_ang": 1.752, "bond_order": 0.46, "charge": -0.68, "hydrogen_bonds_accepted": 0, "angle_from_the_leaving_atom": 94}, {"atoms": "Si2–F4", "group": "F", "length_ang": 1.745, "bond_order": 0.47, "charge": -0.68, "hydrogen_bonds_accepted": 0, "angle_from_the_leaving_atom": 92}, {"atoms": "Si2–O6", "group": "O(N)", "length_ang": 1.922, "bond_order": 0.42, "charge": -0.67, "hydrogen_bonds_accepted": 0, "angle_from_the_leaving_atom": 87}, {"atoms": "Si2–O8", "group": "OH", "length_ang": 1.812, "bond_order": 0.52, "charge": -0.91, "hydrogen_bonds_accepted": 1, "angle_from_the_leaving_atom": 93}]}, {"point": "saddle 2", "what": "Between the two ends of its descents, Si2–C5 breaks and H22 moves from N7 to C5.", "unstable_mode_per_cm": "1168i", "that_mode_mostly_changes": ["C5–H22", "N7–H22"], "free_energy_at_25_C_kJ_per_mol": {"ωB97M-V": 95.1, "PBE0-D3(BJ)": 97.4, "r²SCAN-D4": 84.5, "LC-ωPBE-D3(BJ)": 99.0, "CCSD(T)": 106.9, "ωB97M-V in C-PCM": 92.9}, "energy_without_thermal_terms_by_ωB97M-V_kJ_per_mol": 19.2, "centre": "Si2", "centre's_charge": 1.85, "centre's_neighbours": [{"atoms": "Si2–C5", "group": "CH₃, which leaves", "length_ang": 2.315, "bond_order": 0.35, "charge": -0.92}, {"atoms": "Si2–O1", "group": "OH", "length_ang": 1.748, "bond_order": 0.57, "charge": -0.9, "hydrogen_bonds_accepted": 1, "angle_from_the_leaving_atom": 89}, {"atoms": "Si2–F3", "group": "F", "length_ang": 1.716, "bond_order": 0.5, "charge": -0.65, "hydrogen_bonds_accepted": 0, "angle_from_the_leaving_atom": 84}, {"atoms": "Si2–F4", "group": "F", "length_ang": 1.718, "bond_order": 0.49, "charge": -0.65, "hydrogen_bonds_accepted": 0, "angle_from_the_leaving_atom": 87}, {"atoms": "Si2–O6", "group": "O(N)", "length_ang": 1.817, "bond_order": 0.51, "charge": -0.65, "hydrogen_bonds_accepted": 0, "angle_from_the_leaving_atom": 90}, {"atoms": "Si2–O8", "group": "OH", "length_ang": 1.737, "bond_order": 0.59, "charge": -0.9, "hydrogen_bonds_accepted": 1, "angle_from_the_leaving_atom": 176}], "other_changing_bonds": [{"atoms": "C5–H22", "length_ang": 1.407, "bond_order": 0.37}, {"atoms": "N7–H22", "length_ang": 1.244, "bond_order": 0.47}]}, {"point": "the products' complex", "molecules": "SiH₄NO₃F₂⁻ + CH₄ + 2 H₂O", "free_energy_at_25_C_kJ_per_mol": {"ωB97M-V": -119.3, "PBE0-D3(BJ)": -106.3, "r²SCAN-D4": -117.9, "LC-ωPBE-D3(BJ)": -112.5, "CCSD(T)": -119.7, "ωB97M-V in C-PCM": -124.5}, "energy_without_thermal_terms_by_ωB97M-V_kJ_per_mol": -192.6, "centre": "Si2", "centre's_charge": 1.94, "centre's_neighbours": [{"atoms": "Si2–C5", "group": "CH₄, which leaves", "length_ang": 4.152, "bond_order": 0, "charge": -0.67}, {"atoms": "Si2–O1", "group": "OH", "length_ang": 1.684, "bond_order": 0.67, "charge": -0.89, "hydrogen_bonds_accepted": 1}, {"atoms": "Si2–F3", "group": "F", "length_ang": 1.722, "bond_order": 0.48, "charge": -0.66, "hydrogen_bonds_accepted": 0}, {"atoms": "Si2–F4", "group": "F", "length_ang": 1.697, "bond_order": 0.49, "charge": -0.65, "hydrogen_bonds_accepted": 0}, {"atoms": "Si2–O6", "group": "O(N)", "length_ang": 1.696, "bond_order": 0.65, "charge": -0.66, "hydrogen_bonds_accepted": 0}, {"atoms": "Si2–O8", "group": "OH", "length_ang": 1.676, "bond_order": 0.7, "charge": -0.93, "hydrogen_bonds_accepted": 0}]}], "barrier": {"at_25_C_kJ_per_mol": {"ωB97M-V": 124.0, "PBE0-D3(BJ)": 119.3, "r²SCAN-D4": 108.4, "LC-ωPBE-D3(BJ)": 123.5, "CCSD(T)": 132.1, "ωB97M-V in C-PCM": 129.8}, "range_over_the_methods_kJ_per_mol": 23.7, "that_range_as_percent_of_ωB97M-V's_barrier": 19, "by_ωB97M-V_it_runs": "from intermediate 2, a side well that is reached more easily than that top, to saddle 2", "its_parts_by_ωB97M-V_kJ_per_mol": {"energy_in_a_vacuum": 169.1, "the_continuum": -38.9, "zero_point_energy": -12.2, "thermal_enthalpy": -2.9, "minus_T_times_entropy": 8.9}, "the_same_rise_by_the_structures'_B3LYP-D4_kJ_per_mol": 139.5}, "rates": [{"celsius": 25, "barrier_by_ωB97M-V_kJ_per_mol": 124.0, "log10_of_the_rate_per_second_with_1_mol_per_L_of_etchant": {"ωB97M-V": -8.9, "PBE0-D3(BJ)": -8.1, "r²SCAN-D4": -6.2, "LC-ωPBE-D3(BJ)": -8.8, "CCSD(T)": -10.3, "ωB97M-V in C-PCM": -10.0}, "log10_of_the_dilute_rate_constant_from_the_separate_reactants_by_ωB97M-V_L_per_mol_s": -3.9}, {"celsius": 80, "barrier_by_ωB97M-V_kJ_per_mol": 125.0, "log10_of_the_rate_per_second_with_1_mol_per_L_of_etchant": {"ωB97M-V": -5.6, "PBE0-D3(BJ)": -4.9, "r²SCAN-D4": -3.3, "LC-ωPBE-D3(BJ)": -5.6, "CCSD(T)": -6.8, "ωB97M-V in C-PCM": -6.5}}], "other_minima": [{"point": "intermediate 2", "what": "an adduct", "molecules": "SiCH₅O₂F₂⁻ + H₃NO + 2 H₂O", "free_energy_at_25_C_kJ_per_mol": {"ωB97M-V": -28.8, "PBE0-D3(BJ)": -21.8, "r²SCAN-D4": -23.9, "LC-ωPBE-D3(BJ)": -24.5, "CCSD(T)": -25.2, "ωB97M-V in C-PCM": -36.9}, "energy_without_thermal_terms_by_ωB97M-V_kJ_per_mol": -110.9, "centre": "Si2", "centre's_charge": 1.85, "centre's_neighbours": [{"atoms": "Si2–C5", "group": "CH₃, which leaves", "length_ang": 1.873, "bond_order": 0.76, "charge": -0.93}, {"atoms": "Si2–O1", "group": "OH", "length_ang": 1.697, "bond_order": 0.68, "charge": -0.89, "hydrogen_bonds_accepted": 1, "angle_from_the_leaving_atom": 121}, {"atoms": "Si2–F3", "group": "F", "length_ang": 1.823, "bond_order": 0.4, "charge": -0.65, "hydrogen_bonds_accepted": 1, "angle_from_the_leaving_atom": 89}, {"atoms": "Si2–F4", "group": "F", "length_ang": 1.72, "bond_order": 0.48, "charge": -0.67, "hydrogen_bonds_accepted": 0, "angle_from_the_leaving_atom": 95}, {"atoms": "Si2–O8", "group": "OH", "length_ang": 1.677, "bond_order": 0.71, "charge": -0.9, "hydrogen_bonds_accepted": 1, "angle_from_the_leaving_atom": 120}]}], "net_reaction": {"about": "That bond's reaction with the neutral reagent, between separate molecules in the continuum with no explicit water, each at 1 mol/L but for water, which is pure. Against eight measured equilibria, ωB97M-V's net reactions are 28 kJ/mol (109%) too favourable for the four in which HF replaces a borate's OH, and 6 (47%) off on average for the rest.", "smiles": "C[Si](O)(F)F + NO >> C + NO[Si](O)(F)F", "free_energy_at_25_C_kJ_per_mol": {"ωB97M-V": -68.9, "PBE0-D3(BJ)": -62.2, "r²SCAN-D4": -74.9, "LC-ωPBE-D3(BJ)": -61.5, "CCSD(T)": -73.2, "ωB97M-V in C-PCM": -75.1}, "energy_without_thermal_terms_by_ωB97M-V_kJ_per_mol": -71.5}, "other_saddles_or_held_points": {"about": "These are the structures' own B3LYP-D4 energies, with no thermal terms, above the reactants' complex. None is on the paths above.", "list": [{"between": ["the reactants' complex", "an adduct"], "is_a_saddle": true, "energy_kJ_per_mol": 51.4, "changing_bonds_ang": ["Si–O 2.27"]}, {"between": ["the reactants' complex", "intermediate 2"], "is_a_saddle": true, "energy_kJ_per_mol": 66.5, "changing_bonds_ang": ["Si–O 2.10", "O–H 1.67", "O–H 1.40", "O–H 1.08"]}, {"between": ["the products' complex", "an adduct"], "is_a_saddle": true, "energy_kJ_per_mol": 160.5, "changing_bonds_ang": ["Si–C 2.34", "C–H 1.44", "N–H 1.23"]}]}, "starts_in_the_search": 8895, "series": ["Si–CH₃, with OH or F on the centre, in which what changes is the number of F groups on the centre", "Si(OH)F₂–CH₃ with each etchant"], "structures_ang": {"the separate cluster": ["C -0.295 -0.477 1.139", "Si 0.006 0.411 -0.424", "O 0.866 -0.481 -1.469", "F 0.760 1.815 -0.174", "F -1.375 0.869 -1.122", "H -0.881 0.151 1.828", "H 0.661 -0.735 1.622", "H -0.852 -1.408 0.948", "H 1.111 -0.146 -2.347"], "the reactants' complex": ["O -0.057 -0.481 0.191", "Si 0.144 -1.990 0.598", "F -1.255 -2.826 0.468", "F 1.067 -2.769 -0.504", "C 0.847 -2.346 2.263", "O -2.192 0.379 -1.141", "N -1.720 0.950 -2.364", "O 1.047 0.740 -1.973", "O 0.335 1.573 1.817", "O 1.454 2.998 -0.345", "H -1.377 0.050 -0.661", "H 0.951 -3.430 2.431", "H 1.841 -1.880 2.365", "H 0.195 -1.933 3.048", "H -2.113 1.895 -2.401", "H -2.177 0.426 -3.117", "H 0.125 0.898 -2.307", "H 0.845 0.211 -1.162", "H 0.157 0.771 1.241", "H -0.541 1.886 2.087", "H 1.360 2.271 -1.003", "H 1.064 2.606 0.468"], "saddle 1": ["O 1.397 -0.234 1.478", "Si 1.087 0.809 0.153", "F 0.079 1.779 -0.785", "F 1.432 2.191 1.088", "C 2.636 0.670 -0.889", "O 0.129 -0.549 -0.714", "N -0.067 -1.753 -0.045", "O -0.991 0.712 1.765", "O -2.300 0.043 -1.889", "O -2.576 -1.034 0.865", "H -1.395 -0.048 -1.505", "H 3.079 -0.335 -0.790", "H 3.401 1.404 -0.589", "H 2.418 0.829 -1.957", "H 0.106 -2.542 -0.681", "H 0.594 -1.772 0.759", "H -1.334 1.594 1.959", "H -2.828 -0.708 -0.018", "H -2.475 0.996 -1.881", "H 0.659 -0.026 2.094", "H -1.993 -0.256 1.261", "H -1.056 -1.769 0.324"], "intermediate 1": ["O 1.063 0.600 1.631", "Si 0.990 1.162 -0.064", "F 2.699 0.784 -0.127", "F 1.382 2.793 0.416", "C 0.888 1.646 -1.925", "O 0.666 -0.651 -0.614", "N 0.984 -1.630 0.328", "O -0.781 1.431 0.213", "O -1.520 -2.933 0.541", "O -2.363 -0.443 1.183", "H -1.855 -3.176 -0.336", "H 0.332 2.590 -2.062", "H 0.382 0.883 -2.541", "H 1.891 1.800 -2.359", "H 0.183 -2.294 0.419", "H 1.839 -2.138 0.064", "H -1.192 1.871 -0.542", "H -1.771 0.270 0.784", "H -1.913 -2.039 0.730", "H 0.231 0.790 2.085", "H -3.267 -0.193 0.943", "H 1.132 -1.122 1.233"], "saddle 2": ["O 0.896 0.151 -0.841", "Si -0.729 0.715 -0.532", "F -2.392 1.086 -0.331", "F -0.776 1.453 -2.082", "C -1.536 -1.194 -1.564", "O -0.693 -0.160 1.060", "N -0.647 -1.542 0.891", "O -0.226 2.165 0.281", "O 1.747 1.954 2.165", "O 2.595 -0.546 1.089", "H 1.012 2.060 1.510", "H -0.936 -2.020 -1.991", "H -1.656 -0.479 -2.387", "H -2.546 -1.578 -1.338", "H 0.302 -1.895 1.067", "H -1.307 -1.995 1.532", "H -0.974 2.722 0.537", "H 3.495 -0.568 0.731", "H 2.149 1.098 1.909", "H 1.215 0.386 -1.723", "H 2.011 -0.306 0.316", "H -1.006 -1.508 -0.299"], "the products' complex": ["O 0.003 1.760 -1.971", "Si 0.590 1.185 -0.501", "F 0.178 2.664 0.278", "F 0.974 -0.286 -1.256", "C 1.848 -0.838 2.900", "O -0.472 0.441 0.593", "N -0.806 -0.949 0.525", "O 2.208 1.384 -0.109", "O -2.854 -1.262 -1.254", "O -1.763 0.139 -3.411", "H -0.360 2.655 -1.914", "H 2.592 -1.210 3.619", "H 2.068 -1.238 1.900", "H 0.844 -1.162 3.208", "H -1.006 -1.197 1.498", "H 1.883 0.260 2.866", "H 2.379 2.191 0.395", "H -2.104 -1.200 -0.581", "H -2.957 -2.209 -1.427", "H 0.048 -1.458 0.274", "H -2.174 -0.385 -2.687", "H -1.118 0.715 -2.945"], "intermediate 2": ["O -2.036 0.474 0.286", "Si -0.875 -0.713 -0.068", "F -0.646 0.118 -1.674", "F -1.127 -1.358 1.506", "C -1.353 -2.283 -0.970", "O 1.557 1.100 -2.729", "N 2.360 0.775 -1.593", "O 0.728 -0.410 0.318", "O 1.219 0.873 2.654", "O -1.407 1.917 2.611", "H -2.158 1.098 -0.444", "H -1.505 -3.136 -0.292", "H -2.287 -2.123 -1.534", "H -0.579 -2.555 -1.706", "H 3.121 0.184 -1.941", "H 1.306 0.013 -0.377", "H 2.794 1.653 -1.291", "H 1.067 0.353 1.822", "H 1.344 0.206 3.346", "H 0.664 0.777 -2.465", "H -1.703 1.431 1.809", "H -0.484 1.605 2.730"]}, "run_times": ["search by a learned potential (OrbMol-v2) plus a model of solvation, 2 runs (13 to 22 atoms): 217 to 1,000 s each on 16 vCPUs (AMD EPYC, Intel Xeon).", "convergence of saddles, with the descents to their ends, by B3LYP-D4 in C-PCM water, in PySCF, 5 runs (22 atoms): 360 to 642 s each on 8 vCPUs (AMD EPYC, Intel Xeon).", "relaxation of the lowest candidates by B3LYP-D4 in C-PCM water, in PySCF, 4 runs (22 atoms): 269 to 435 s each on 8 vCPUs (AMD EPYC).", "vibrations by B3LYP-D4 in C-PCM water, in PySCF, 6 runs (22 atoms): 337 to 514 s each on 16 vCPUs (AMD EPYC).", "def2-TZVPD single points in PySCF, in four functionals in SMD water, and in ωB97M-V also in C-PCM and a vacuum, 12 runs (5 to 22 atoms): 22 to 657 s each on 4 vCPUs (AMD EPYC, Intel Xeon).", "search by a learned potential (OrbMol-v2) plus a model of solvation, 4 runs (5 to 9 atoms): 12 to 171 s each on 4 vCPUs (AMD EPYC).", "relaxation of the lowest candidates by B3LYP-D4 in C-PCM water, in PySCF, 5 runs (5 to 13 atoms): 18 to 147 s each on 4 vCPUs (AMD EPYC, Intel Xeon).", "vibrations by B3LYP-D4 in C-PCM water, in PySCF, 5 runs (5 to 13 atoms): 10 to 181 s each on 4 vCPUs (AMD EPYC)."]}